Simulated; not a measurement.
{"formula": "Cs2ZnFe3F12", "space_group": "C2/m", "property": "band gap", "method": {"name": "HSE06, without phonons or spin–orbit coupling", "program": "dft", "known_error": "In our tests on 44 magnetic insulators of 3d metals, HSE06 missed the measured gap, mostly an edge of absorption, by 0.7 eV on average, and was usually too wide."}, "notes": ["Coordinates of k are in the reciprocal axes of the conventional cell.", "The remaining notes are on the crystal's structure and ground state.", "r²SCAN+U can choose the wrong magnetic order, or give one to a crystal that really has none.", "With a U, an order of the d orbitals can distort a crystal far more than it really does."], "caution": "The crystal's structure or ground state is in some doubt; see the notes after the results.", "structure": {"cell": {"a": 12.767, "b": 7.476, "c": 7.31, "beta": 124.74}, "sites": [["Cs", "4i", 0.3715, 0, 0.6242], ["Zn", "2a", 0, 0, 0], ["Fe", "2c", 0, 0, 0.5], ["Fe", "4e", 0.25, 0.25, 0], ["F", "4i", 0.0738, 0, 0.3242], ["F", "4i", 0.3069, 0, 0.045], ["F", "8j", 0.126, 0.1976, 0.063], ["F", "8j", 0.1272, 0.2104, 0.6876]], "relaxed_in": "r²SCAN+U (U = 2.5 eV on Fe)", "starting_structure": "a calculated one from the Alexandria database"}, "values": {"band_gap_eV": 1.24, "gap_type": "direct", "valence_top_at": "zone-boundary point k = (0.5, 0.5, 0)", "conduction_bottom_at": "zone-boundary point k = (0.5, 0.5, 0)", "least_direct_gap_eV": 1.24, "sizes_of_the_largest_moments_within_atomic_spheres_μB": {"Fe": 4.1, "F": 0.12}}, "ground_state": {"method": "r²SCAN+U", "program": "dft", "energy_above_hull_meV_per_atom": 2, "band_gap_eV": 0.67, "magnetic_order": "ferrimagnetic", "kind_of_order_is_decided_in_this_method": false}, "notes_on_the_results": {"notes": ["Both edges belong to the minority spin.", "The conduction bands are as low at the zone-boundary point k = (0.5, 0.5, −0.5), to within 0.01 eV.", "The remaining notes are on the crystal's structure and ground state.", "The crystal's relaxation began in space group R-3m with 18 atoms in the primitive cell, and didn't keep that symmetry.", "The magnetic order is undecided, since the lowest states are too close to rank with confidence.", "The gap depends on the order: in r²SCAN+U and on the same k-points, another state, with opposed spins and no net moment, has a gap that is 0.05 eV wider."]}, "run_times": {"this_property": ["HSE06 single point with band energies (18 atoms, 3×3×3 k-mesh, bands at 7 k-points, spin-polarised): 73 s on 16 vCPUs (Intel Xeon)."]}}